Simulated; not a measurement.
{"series": "H that takes the H off one passivated site (at H110, a dangling bond on Si, backed by three Si) in a stack of SiO₂ on Si(001) (model 3), by that H", "what_changes": "that H", "about": "These values are gathered from the members' own records, and the series may have further members that aren't given here. A pair of members is compared in the methods that have both. The methods disagree on it if two put it in opposite orders, each by more than any stated margin, and it's otherwise too close to tell if one is within that margin. Signs are counted likewise. A percentage is null where the mean size is within the margin. Agreement between methods doesn't show that they're right.", "quantities": [{"quantity": "the barrier from the start, in eV", "methods_and_checks": ["Plane-wave PAW DFT, with waves that fade out about a cutoff of 510 eV and end at 561, the one k-point (¼, ¼, ¼) and 0.01 eV of Gaussian smearing. A learned potential proposed each route, and r²SCAN and HSE06 each relaxed its ends and its elastic band, unless a member's note says otherwise. The other hybrids are single points on HSE06's path, and the other functionals on r²SCAN's. Each member has its own lowest route, so the partner atoms can differ, as well as what the series changes. A route has a start and an end. Each is this route's own local minimum, with the reactants or the products side by side, and their lowest form can lie well under it. A site alone was relaxed once from the clean stack's structure, with no search for lower forms. Against 10 measured activation energies of H₂'s reaction with dangling bonds and of the H's loss, with zero-point terms, HSE06 was 0.35 eV off on average (16% of their size). That missed our marks, but beat predicting no change between like cases. The others' mean misses were: HISS 0.36 eV (17%), r²SCAN 0.39 eV (18%). At the Si and Ge of a channel, its barriers counted from H₂ in the gas were on average 0.33 eV too low (21%), and its energies to free an H atom 0.48 eV too high (18%). Some of the measured barriers count from H₂ dissolved in the oxide, which could move that first error by 0.1 eV (6%) either way. Those are all in Si, SiGe, SiC or SiO₂, and no other material's, passivant's or step's energy was checked. For SiO₂ on Si(001) (model 3), the HSE06 barrier for holes from Si into amorphous SiO₂, as a mean over its interfaces, is 0.69 eV (15%) under the median of 4 laboratories' measurements. For SiO₂ on Si(001) (model 3), the HSE06 barrier for electrons from the valence edge of Si into amorphous SiO₂, as a mean over its interfaces, is 0.55 eV (13%) under the median of 2 laboratories' measurements. On SiO₂ on Si(001) (model 3): The disorder of so small a cell leaves a built-in field of about 0.5 V/nm in the film, in HSE06, which shifts its levels with depth."], "members": [{"member": "H in a bond of the channel, with the charge +1", "note": "The step is Si–H + H in a bond of the channel → bare Si + H₂, in a cell of charge +1. In HSE06 and r²SCAN the end's H₂ is stretched, so it is bound to the site and not free. In r²SCAN another route's start, with the reactants placed otherwise, lies 0.53 eV under this one's, so the barrier from there is that much higher.", "HSE06": 0.84, "HISS": 0.99, "r²SCAN": 0.83}, {"member": "H in a bond of the channel, with the charge −1", "note": "The step is Si–H + H in a bond of the channel → bare Si + H₂, in a cell of charge −1. In HSE06 and r²SCAN H210 starts on Si4 alone, and not midway in a bond. In r²SCAN another route's start, with the reactants placed otherwise, lies 0.06 eV under this one's, so the barrier from there is that much higher. In r²SCAN another route's end, with the products placed otherwise, lies 0.43 eV under this one's, so the barrier from there is that much higher.", "HSE06": 0.88, "HISS": 1.08, "r²SCAN": 0.81}, {"member": "a proton on an anion", "note": "The step is Si–H + H on an anion → bare Si + H₂, in a cell of charge +1. In HSE06 and r²SCAN the end's H₂ is stretched, so it is bound to the site and not free. In r²SCAN another route's start, with the reactants placed otherwise, lies 0.22 eV under this one's, so the barrier from there is that much higher.", "HSE06": 0.29, "HISS": 0.37, "r²SCAN": 0.18}], "agreement": {"margin": 0.05, "all methods": {"on_each_member's_sign": {"agree": 3, "disagree": 0}, "on_each_pair's_order": {"agree": 2, "disagree": 0, "too_close_to_tell": 1}}, "HISS against HSE06": {"on_each_member's_sign": {"agree": 3, "disagree": 0}, "on_each_pair's_order": {"agree": 2, "disagree": 0, "too_close_to_tell": 1}, "mean_difference": 0.143, "mean_absolute_difference_as_percent_of_the_mean_size": 21.4, "mean_absolute_difference_in_changes_between_members_as_percent_of_their_mean_size": 20.3}, "r²SCAN against HSE06": {"on_each_member's_sign": {"agree": 3, "disagree": 0}, "on_each_pair's_order": {"agree": 2, "disagree": 0, "too_close_to_tell": 1}, "mean_difference": -0.0633, "mean_absolute_difference_as_percent_of_the_mean_size": 9.5, "mean_absolute_difference_in_changes_between_members_as_percent_of_their_mean_size": 16.9}}}, {"quantity": "the reverse barrier, in eV", "methods_and_checks": ["Plane-wave PAW DFT, with waves that fade out about a cutoff of 510 eV and end at 561, the one k-point (¼, ¼, ¼) and 0.01 eV of Gaussian smearing. A learned potential proposed each route, and r²SCAN and HSE06 each relaxed its ends and its elastic band, unless a member's note says otherwise. The other hybrids are single points on HSE06's path, and the other functionals on r²SCAN's. Each member has its own lowest route, so the partner atoms can differ, as well as what the series changes. A route has a start and an end. Each is this route's own local minimum, with the reactants or the products side by side, and their lowest form can lie well under it. A site alone was relaxed once from the clean stack's structure, with no search for lower forms. Against 10 measured activation energies of H₂'s reaction with dangling bonds and of the H's loss, with zero-point terms, HSE06 was 0.35 eV off on average (16% of their size). That missed our marks, but beat predicting no change between like cases. The others' mean misses were: HISS 0.36 eV (17%), r²SCAN 0.39 eV (18%). At the Si and Ge of a channel, its barriers counted from H₂ in the gas were on average 0.33 eV too low (21%), and its energies to free an H atom 0.48 eV too high (18%). Some of the measured barriers count from H₂ dissolved in the oxide, which could move that first error by 0.1 eV (6%) either way. Those are all in Si, SiGe, SiC or SiO₂, and no other material's, passivant's or step's energy was checked. For SiO₂ on Si(001) (model 3), the HSE06 barrier for holes from Si into amorphous SiO₂, as a mean over its interfaces, is 0.69 eV (15%) under the median of 4 laboratories' measurements. For SiO₂ on Si(001) (model 3), the HSE06 barrier for electrons from the valence edge of Si into amorphous SiO₂, as a mean over its interfaces, is 0.55 eV (13%) under the median of 2 laboratories' measurements. On SiO₂ on Si(001) (model 3): The disorder of so small a cell leaves a built-in field of about 0.5 V/nm in the film, in HSE06, which shifts its levels with depth."], "members": [{"member": "H in a bond of the channel, with the charge +1", "note": "The step is Si–H + H in a bond of the channel → bare Si + H₂, in a cell of charge +1. In HSE06 and r²SCAN the end's H₂ is stretched, so it is bound to the site and not free. In r²SCAN another route's start, with the reactants placed otherwise, lies 0.53 eV under this one's, so the barrier from there is that much higher.", "HSE06": 0.37, "HISS": 0.43, "r²SCAN": 0.32}, {"member": "H in a bond of the channel, with the charge −1", "note": "The step is Si–H + H in a bond of the channel → bare Si + H₂, in a cell of charge −1. In HSE06 and r²SCAN H210 starts on Si4 alone, and not midway in a bond. In r²SCAN another route's start, with the reactants placed otherwise, lies 0.06 eV under this one's, so the barrier from there is that much higher. In r²SCAN another route's end, with the products placed otherwise, lies 0.43 eV under this one's, so the barrier from there is that much higher.", "HSE06": 0.49, "HISS": 0.62, "r²SCAN": 0.43}, {"member": "a proton on an anion", "note": "The step is Si–H + H on an anion → bare Si + H₂, in a cell of charge +1. In HSE06 and r²SCAN the end's H₂ is stretched, so it is bound to the site and not free. In r²SCAN another route's start, with the reactants placed otherwise, lies 0.22 eV under this one's, so the barrier from there is that much higher.", "HSE06": 0.25, "HISS": 0.31, "r²SCAN": 0.21}], "agreement": {"margin": 0.05, "all methods": {"on_each_member's_sign": {"agree": 3, "disagree": 0}, "on_each_pair's_order": {"agree": 3, "disagree": 0}}, "HISS against HSE06": {"on_each_member's_sign": {"agree": 3, "disagree": 0}, "on_each_pair's_order": {"agree": 3, "disagree": 0}, "mean_difference": 0.0833, "mean_absolute_difference_as_percent_of_the_mean_size": 22.5, "mean_absolute_difference_in_changes_between_members_as_percent_of_their_mean_size": 29.2}, "r²SCAN against HSE06": {"on_each_member's_sign": {"agree": 3, "disagree": 0}, "on_each_pair's_order": {"agree": 3, "disagree": 0}, "mean_difference": -0.05, "mean_absolute_difference_as_percent_of_the_mean_size": 13.5, "mean_absolute_difference_in_changes_between_members_as_percent_of_their_mean_size": 8.3}}}, {"quantity": "the reaction energy, in eV", "methods_and_checks": ["Plane-wave PAW DFT, with waves that fade out about a cutoff of 510 eV and end at 561, the one k-point (¼, ¼, ¼) and 0.01 eV of Gaussian smearing. A learned potential proposed each route, and r²SCAN and HSE06 each relaxed its ends and its elastic band, unless a member's note says otherwise. The other hybrids are single points on HSE06's path, and the other functionals on r²SCAN's. Each member has its own lowest route, so the partner atoms can differ, as well as what the series changes. A route has a start and an end. Each is this route's own local minimum, with the reactants or the products side by side, and their lowest form can lie well under it. A site alone was relaxed once from the clean stack's structure, with no search for lower forms. Against 10 measured activation energies of H₂'s reaction with dangling bonds and of the H's loss, with zero-point terms, HSE06 was 0.35 eV off on average (16% of their size). That missed our marks, but beat predicting no change between like cases. The others' mean misses were: HISS 0.36 eV (17%), r²SCAN 0.39 eV (18%). At the Si and Ge of a channel, its barriers counted from H₂ in the gas were on average 0.33 eV too low (21%), and its energies to free an H atom 0.48 eV too high (18%). Some of the measured barriers count from H₂ dissolved in the oxide, which could move that first error by 0.1 eV (6%) either way. Those are all in Si, SiGe, SiC or SiO₂, and no other material's, passivant's or step's energy was checked. For SiO₂ on Si(001) (model 3), the HSE06 barrier for holes from Si into amorphous SiO₂, as a mean over its interfaces, is 0.69 eV (15%) under the median of 4 laboratories' measurements. For SiO₂ on Si(001) (model 3), the HSE06 barrier for electrons from the valence edge of Si into amorphous SiO₂, as a mean over its interfaces, is 0.55 eV (13%) under the median of 2 laboratories' measurements. On SiO₂ on Si(001) (model 3): The disorder of so small a cell leaves a built-in field of about 0.5 V/nm in the film, in HSE06, which shifts its levels with depth."], "members": [{"member": "H in a bond of the channel, with the charge +1", "note": "The step is Si–H + H in a bond of the channel → bare Si + H₂, in a cell of charge +1. In HSE06 and r²SCAN the end's H₂ is stretched, so it is bound to the site and not free. In r²SCAN another route's start, with the reactants placed otherwise, lies 0.53 eV under this one's, so the barrier from there is that much higher.", "HSE06": 0.47, "HISS": 0.56, "r²SCAN": 0.51}, {"member": "H in a bond of the channel, with the charge −1", "note": "The step is Si–H + H in a bond of the channel → bare Si + H₂, in a cell of charge −1. In HSE06 and r²SCAN H210 starts on Si4 alone, and not midway in a bond. In r²SCAN another route's start, with the reactants placed otherwise, lies 0.06 eV under this one's, so the barrier from there is that much higher. In r²SCAN another route's end, with the products placed otherwise, lies 0.43 eV under this one's, so the barrier from there is that much higher.", "HSE06": 0.39, "HISS": 0.46, "r²SCAN": 0.38}, {"member": "a proton on an anion", "note": "The step is Si–H + H on an anion → bare Si + H₂, in a cell of charge +1. In HSE06 and r²SCAN the end's H₂ is stretched, so it is bound to the site and not free. In r²SCAN another route's start, with the reactants placed otherwise, lies 0.22 eV under this one's, so the barrier from there is that much higher.", "HSE06": 0.04, "HISS": 0.06, "r²SCAN": -0.02}], "agreement": {"margin": 0.05, "all methods": {"on_each_member's_sign": {"agree": 2, "disagree": 0, "too_close_to_tell": 1}, "on_each_pair's_order": {"agree": 3, "disagree": 0}}, "HISS against HSE06": {"on_each_member's_sign": {"agree": 2, "disagree": 0, "too_close_to_tell": 1}, "on_each_pair's_order": {"agree": 3, "disagree": 0}, "mean_difference": 0.06, "mean_absolute_difference_as_percent_of_the_mean_size": 20.0, "mean_absolute_difference_in_changes_between_members_as_percent_of_their_mean_size": 16.3}, "r²SCAN against HSE06": {"on_each_member's_sign": {"agree": 2, "disagree": 0, "too_close_to_tell": 1}, "on_each_pair's_order": {"agree": 3, "disagree": 0}, "mean_difference": -0.01, "mean_absolute_difference_as_percent_of_the_mean_size": 12.2, "mean_absolute_difference_in_changes_between_members_as_percent_of_their_mean_size": 23.3}}}]}